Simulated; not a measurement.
{"formula": "Zr15VO32", "space_group": "P1", "property": "surface energy and band edges", "of": {"face": "(1 0 2)", "terminations": ["Zr8O12, with 4 O at 0.78 Å beneath it as cut", "4 O, with Zr4O8 at 0.26 Å beneath it as cut"]}, "method": {"name": "r²SCAN+U (U = 1 eV on V) on a slab", "program": "dft"}, "notes": ["The cut breaks 15.0 Zr–O (2.03 to 2.30 Å) and 0.7 V–O (2.12 Å) bonds per nm², for the two new faces together.", "The slab's two sides differ, so its energy and stress are their means, and any pair of numbers is in the order of the terminations.", "With a U, the d or f electrons at a face may have several states, and no other was sought.", "The slab is bare and stoichiometric. A learned potential (PET-OMat) chose its cut.", "The remaining notes are on the crystal's structure and ground state.", "r²SCAN+U can choose the wrong magnetic order, or give one to a crystal that really has none.", "A U can give moments to a compound with one d electron that really has none, as it does the metal SrVO₃, and VO₂, whose ions really pair."], "caution": "Some of these results are doubtful; see the notes after them.", "structure": {"cell": {"a": 5.176, "b": 10.287, "c": 10.709, "alpha": 98.96, "beta": 90.37, "gamma": 90.63}, "sites": [["Zr", "1a", 0, 0, 0], ["Zr", "1a", 0.0085, 0.0003, 0.5019], ["Zr", "1a", -0.002, 0.5074, 0.0067], ["Zr", "1a", 0.4194, 0.997, 0.7527], ["Zr", "1a", 0.4226, 0.5014, 0.254], ["Zr", "1a", 0.4222, 0.0012, 0.2502], ["Zr", "1a", 0.4922, 0.7256, 0.0388], ["Zr", "1a", 0.5141, 0.223, 0.5391], ["Zr", "1a", 0.5067, 0.7232, 0.5465], ["Zr", "1a", 0.5066, 0.2296, 0.0397], ["Zr", "1a", 0.914, 0.7165, 0.7937], ["Zr", "1a", 0.9181, 0.7271, 0.2932], ["Zr", "1a", 0.9265, 0.225, 0.7896], ["Zr", "1a", 0.9265, 0.2259, 0.2897], ["Zr", "1a", 1.0089, 0.5026, 0.5065], ["V", "1a", 0.4219, 0.4804, 0.7384], ["O", "1a", 0.1376, 0.8944, 0.8248], ["O", "1a", 0.1421, 0.8961, 0.3256], ["O", "1a", 0.1501, 0.3947, 0.3271], ["O", "1a", 0.1781, 0.4075, 0.8179], ["O", "1a", 0.2149, 0.14, 0.6591], ["O", "1a", 0.2068, 0.6373, 0.1666], ["O", "1a", 0.2091, 0.1404, 0.1577], ["O", "1a", 0.22, 0.6283, 0.6684], ["O", "1a", 0.1743, 0.6532, 0.9271], ["O", "1a", 0.2181, 0.1406, 0.9074], ["O", "1a", 0.2177, 0.6392, 0.4149], ["O", "1a", 0.2247, 0.1386, 0.4082], ["O", "1a", 0.2849, 0.3978, 0.0721], ["O", "1a", 0.284, 0.8942, 0.5755], ["O", "1a", 0.2768, 0.897, 0.0758], ["O", "1a", 0.304, 0.3962, 0.5751], ["O", "1a", 0.6594, 0.3396, 0.7161], ["O", "1a", 0.6399, 0.8323, 0.2186], ["O", "1a", 0.6502, 0.3342, 0.2162], ["O", "1a", 0.6449, 0.8319, 0.7193], ["O", "1a", 0.6702, 0.5839, 0.879], ["O", "1a", 0.7074, 0.0919, 0.882], ["O", "1a", 0.7087, 0.5877, 0.3862], ["O", "1a", 0.712, 0.0883, 0.3835], ["O", "1a", 0.7261, 0.092, 0.6354], ["O", "1a", 0.7248, 0.5863, 0.6343], ["O", "1a", 0.7179, 0.0906, 0.1324], ["O", "1a", 0.7175, 0.5912, 0.1341], ["O", "1a", 0.7821, 0.8321, 0.4701], ["O", "1a", 0.7671, 0.8337, 0.9665], ["O", "1a", 0.7946, 0.3299, 0.4688], ["O", "1a", 0.7941, 0.3325, 0.9624]], "relaxed_in": "r²SCAN+U (U = 1 eV on V)", "starting_structure": "a calculated one from the Materials Project", "slab": {"atoms": 240, "thickness_A": 18.4, "surface_cell": {"a": 10.29, "b": 14.94, "gamma": 96.0}}}, "values": {"mean_surface_energy_J_per_m2": null, "ionisation_energy_eV": null, "electron_affinity_eV": null}, "ground_state": {"method": "r²SCAN+U", "program": "dft", "energy_above_hull_meV_per_atom": 17, "magnetic_order": "ferromagnetic", "kind_of_order_is_decided_in_this_method": false}, "notes_on_the_results": {"notes": ["As cut, the slab has an electric field inside, from a polar cut or from charge that passes between its sides, and it wasn't relaxed. Another termination of this face needn't have one. Such a field tilts a slab's levels, and makes its energy depend on its thickness. So its figures are unreliable, and none is given as a value.", "The remaining notes are on the crystal's structure and ground state.", "The magnetic order is undecided, since the lowest states are too close to rank with confidence."], "on_the_method": {"known_error": "None applies, since it gives no value."}}, "run_times": {"this_property": ["The learned potential PET-OMat, first guess at the structure, which DFT may not use (48 atoms): 23 s on 4 vCPUs (AMD EPYC).", "The learned potential PET-OMat, screening and relaxations of candidate slabs, 12 runs: from 8 s (at most 96 atoms) to 13 min (at most 200 atoms, 15 faces) on 16 vCPUs, summing to 43 min.", "r²SCAN+U single point, 14 runs (spin-polarised): from 36 s (48 atoms, 28 k-points) to 43 min (288 atoms, 4 k-points, cell with vacuum) on 16 vCPUs, summing to 3.0 h.", "r²SCAN+U single point, 5 runs (spin-polarised): from 5.2 min (48 atoms, 432 k-points) to 2.1 h (288 atoms, 22 k-points, cell with vacuum) on 32 vCPUs, summing to 4.0 h.", "r²SCAN+U single point, unfinished (288 atoms, 16 k-points, spin-polarised, cell with vacuum): 32 min on 32 vCPUs (AMD EPYC).", "r²SCAN+U single point with band energies (48 atoms, 12 k-points, bands at 1 k-point, spin-polarised): 18 s on 16 vCPUs (AMD EPYC).", "HSE06 single point with band energies (48 atoms, 12 k-points, bands at 3 k-points, spin-polarised): 4.2 min on 32 vCPUs (Intel Xeon).", "Together these used 205 vCPU-hours.", "These runs were for 8 cuts of its faces together."]}}